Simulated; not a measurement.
{"formula": "HfO2", "space_group": "P2_1/c", "property": "point defect", "of": {"defect": "Si on Hf's site"}, "method": {"name": "r²SCAN supercell at one k-point, searched from several starting structures in PBEsol, relaxed in VASP, given its energies by single points in our DFT code, corrected for its size, and set against HSE06's band edges, with VASP's changes of energy in a larger supercell of 144 atoms", "program": "VASP 6.6.1 for the supercells' structures, with our DFT code for their energies, our DFT code for the band edges and the permittivity, and pydefect 0.10.1 for the correction", "known_error": "This sort of defect wasn't checked systematically, but donors' levels deeper than 0.1 eV were 0.4 eV from measured ones on average, and anion vacancies' 0.6 eV, and localised holes were up to 0.8 eV too deep; formation energies were 0.5 eV off for Schottky and Frenkel pairs, nearly all in halides, and a like calculation of neutral oxygen vacancies was 0.8 eV off; those tests had no larger supercell. All those tests but the oxygen vacancies' had VASP's energies for the supercells, and not our DFT code's. The cells weren't relaxed again in our DFT code, which would usually change the energies only slightly. A capture's relaxation and emission peak are more sensitive to that."}, "notes": ["Charges from +4 to −2 were calculated, in a supercell of 72 atoms whose images lie 9.5 Å apart. There, at one mean-value k-point, away from Γ, VASP relaxed 73 defect structures with PBEsol, and then, with r²SCAN, the best at each charge that the defect held. A relaxation stops, often at its first step in the second functional, once it is predicted to gain under 4 meV more in the first or 8 meV in the second, and that gain is counted. One that runs out of steps may have up to 50 meV left. The size correction (after Kumagai and Oba) uses a static permittivity of 15 to 20 by axis.", "O₂ is taken as no richer than at 1000 K and 1 bar, and all else is at 0 K.", "The remaining notes are on the crystal's structure and ground state.", "The gap in r²SCAN is typically 20 to 30% too narrow, by our tests."], "caution": "Some of these results are doubtful; see the notes after them.", "values": {"host_band_gap_eV": 5.69, "stable_charges": [4, 2, 1, 0, -1, -2], "further_charges_may_be_stable": true, "transition_levels": [{"charges": "+4/+2", "above_valence_band_eV": 0.46, "below_conduction_band_eV": 5.22}, {"charges": "+2/+1", "above_valence_band_eV": null, "below_conduction_band_eV": null}, {"charges": "+1/0", "above_valence_band_eV": 0.98, "below_conduction_band_eV": 4.71, "kind": "hole localised at the defect"}, {"charges": "0/-1", "above_valence_band_eV": 4.53, "below_conduction_band_eV": 1.16}, {"charges": "-1/-2", "above_valence_band_eV": 4.99, "below_conduction_band_eV": 0.69}], "formation_energy_with_fermi_level_at_valence_band_top_eV": {"+4": -0.02, "+3": 0.46, "+2": 0.91, "+1": 1.84, "0": 2.82, "-1": 7.35, "-2": 12.34}, "formation_energy_with_fermi_level_in_mid_gap_eV": 2.82, "growth_for_these_energies": {"favours_the_defect": "most", "chemical_potentials_from_elements_at_0_K_eV": {"Si": 0.0, "Hf": -2.1}, "in_equilibrium_with": ["solid HfSiO₄ from the Materials Project"]}, "unpaired_electrons": {"+4": 0, "+2": 0, "+1": 1, "0": 0, "-1": 1, "-2": 0}, "capture_of_a_carrier": {"charge_before": -1, "captures": "hole", "zero_phonon_line_eV": 4.53, "relaxation_energy_eV": 1.97, "mean_phonon_energy_meV": 43, "huang_rhys_factor": 45.8, "classical_barrier_to_nonradiative_capture_eV": 0.83, "emission_peak_if_radiative_eV": 2.56, "emission_width_at_300_K_eV": 0.83}}, "structure": {"cell": {"a": 5.115, "b": 5.181, "c": 5.296, "beta": 99.48}, "sites": [["Hf", "4e", 0.2238, 0.0419, 0.2918], ["O", "4e", 0.0519, 0.7424, 0.5216], ["O", "4e", 0.4302, 0.1667, 0.6556]], "relaxed_in": "r²SCAN", "starting_structure": "a measured one from the Crystallography Open Database"}, "ground_state": {"method": "r²SCAN", "program": "our DFT code", "energy_above_hull_meV_per_atom": 0, "magnetic_order": "none"}, "notes_on_the_results": {"notes": ["Aligned by the mean electrostatic potential, HSE06's valence-band top lies 0.69 eV below r²SCAN's, and its conduction-band bottom 0.45 eV above r²SCAN's, whose gap is 4.55 eV with the supercell's settings. These values leave out spin–orbit coupling, which hardly changes the ground state's gap. Unless it is said below, a deep level stays put while those edges move, so its depth changes by that edge's shift.", "The formation energies and levels are from single points in our DFT code with r²SCAN, at the same k-point, on the structures that VASP relaxed: the perfect cell's and the defect's at charges of +4, +3, +2, +1, 0, −1 and −2, and also as the trapped hole distorts it. The elements' energies are our DFT code's too, as the chemical potentials are. The structures, the spins, the orbitals that decide which states count, the changes in the larger supercell and the relaxation that follows a capture are VASP's. So are r²SCAN's own gap and band edges above, and the energy by which the perfect crystal traps a carrier, which therefore compares only roughly with the energies here.", "With r²SCAN, VASP also relaxed the states that are stable or nearly so in a larger supercell, of 144 atoms whose images lie 12.4 Å apart, and corrected them likewise. That changed their energies by +0.33 eV at +4, +0.19 eV at +3, +0.11 eV at +2, −0.02 eV at +1, +0.04 eV at +1 with the hole trapped, +0.08 eV at 0, +0.02 eV at −1 and +0.04 eV at −2. The results include those changes, while the structures, the relaxation that follows a capture and any other state's energy are the first cell's. Counting from the valence-band top, the first cell alone gave (+4/+2) at 0.58 eV; (+2/0) at 0.97 eV; (0/−1) at 4.59 eV; (−1/−2) at 4.98 eV. A still larger cell might move (+4/+2) by up to as much again, either way.", "The level (+4/+2) takes more than one electron at once, but there the charge +3 lies 0.02 eV higher, so near that a negative U isn't shown. The level (+2/+1) isn't settled, since if the localised hole comes out too deep, it comes out too near the valence band. The crossing (+2/0) doesn't depend on that, and lies 0.95 eV above the valence-band top. At the level (+1/0) the hole is localised on a pair of O that were 2.60 Å apart. Its energy is taken from the orbital that it empties, in the distorted cell with that orbital filled, since r²SCAN would spread it out, and moves with the valence-band top from r²SCAN to HSE06.", "At a charge of 0, it has 5 O at 1.73 to 1.87 Å, where Hf had 7 O at 2.04 to 2.25 Å, and lies 0.3 Å off the site. At a charge of −1, with one unpaired electron and 56% of the atoms' spin on one Si, it has 3 O at 1.66 to 1.69 Å, where Hf had 7 O at 2.04 to 2.25 Å, and lies 0.6 Å off the site. At a charge of +2, it has 5 O at 1.66 to 1.89 Å, where Hf had 7 O at 2.04 to 2.25 Å, and lies 0.6 Å off the site, and one O atom has moved 1.5 Å towards the defect's site. At a charge of −2, it has 3 O at 1.77 to 1.84 Å, where Hf had 7 O at 2.04 to 2.25 Å, and lies 0.5 Å off the site. At a charge of +4, it has 5 O at 1.69 to 1.79 Å, where Hf had 7 O at 2.04 to 2.25 Å, and lies 0.6 Å off the site, and 2 O atoms have moved 1.2 to 1.4 Å off their sites. At a charge of +1 the defect has the localised hole. It is shared by two O, which close from 2.60 to 2.27 Å and hold 42% and 39% of its orbital.", "At a charge of −1 the defect can capture a hole from the valence-band top, which frees 4.53 eV. The atoms then move, by 6.6 amu^½ Å in mass-weighted distance, and give 1.97 eV to phonons, so the emission peaks at 2.56 eV. Of that relaxation, 0.34 eV is the correction for the cell's size, mostly for the ions' polarisation beyond it. The motion and its forces are only those within the cell. By the forces that set off that motion, the phonons' mean energy is 43 meV, and so the Huang–Rhys factor is 46. That makes the band 0.69 eV wide at half its height in the cold, and 0.83 eV at 300 K. The two states' parabolas cross 0.83 eV up, which is the classical barrier to capture without light. Any error in HSE06's gap passes into these energies. Stiff modes rule the phonons' mean energy, so the Huang–Rhys factor is a lower bound. The hole is taken from its band's edge, though by this method it first traps itself in this crystal, by 0.40 eV, which would lower the zero-phonon line by as much. In our tests in GaN, this method's emission peaks were 0.15 to 0.9 eV too low.", "By this method a hole also traps itself in the perfect crystal, by 0.40 eV, so no more than the rest of its depth binds it to the defect.", "These numbers aren't settled, and are only for information. Counted from the valence-band top, the runs put the level (+2/+1) at 0.93 eV.", "The level (+4/+2) lies inside r²SCAN's own valence band, and would leave the gap if it moved with that edge to HSE06's. By this method, the last hole at a charge of +4 is bound hardly more deeply, if at all, than one that traps itself in the perfect crystal, which gains 0.40 eV with its self-interaction avoided. So it may belong or pass to the host, and that charge may not be stable. The charge +1 is stable by only 0.02 eV, which is within this method's error, so it may not be stable at all. An electron that might trap itself beside it wasn't sought. This Si has no valence electron left to give once the defect's charge is 0, so at +2 and +4 the further holes are on the host's atoms, some of which may have formed a new bond. Only the nearest neighbours are listed, so longer bonds may be left out. HSE06 often makes so wide a gap too narrow, by a few tenths of an eV or, in the widest, by over 2 eV, so levels may lie further from one edge or both than is given, and one just inside the true gap may be missed. The edges' error also passes into the formation energies of charged states, and of those with a shallow or localised carrier."]}, "run_times": {"this_property": ["Our DFT code, r²SCAN single point, 10 runs: from 15 s (12 atoms, 72 k-points) to 2.1 min (72 atoms, 1 k-point, spin-polarised, charged cell) on 4 vCPUs (Intel Xeon), summing to 11 min.", "Our DFT code, HSE06 single point with band energies (12 atoms, 40 k-points, bands at 5 k-points): 63 s on 16 vCPUs (Intel Xeon).", "Our DFT code, r²SCAN single point with band energies, 2 runs (12 atoms, 126 k-points): 9 s (bands at 16 k-points) and 15 s (bands at 4 k-points) on 4 vCPUs (Intel Xeon).", "Our DFT code, r²SCAN DFPT Γ-point phonons, permittivity and Born charges with their ground state (12 atoms, 72 k-points, further k-points of its own for the field's response): 29 s on 16 vCPUs (Intel Xeon).", "pydefect, finite-size charge corrections, 95 runs: 1 to 3 s each on 4 vCPUs (AMD EPYC), summing to 3.9 min.", "Its runs, timed or not, include those on the perfect crystal, and any on an element, but not those behind its hull of competing phases."]}}